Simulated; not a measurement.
{"formula": "CHKN4O", "space_group": "P2_1/c", "property": "lattice thermal conductivity", "of": {"temperature_K": 300}, "method": {"name": "the phonons' Boltzmann equation with three-phonon, four-phonon and isotope scattering, and wave-like tunnelling between branches, on forces from r²SCAN+rVV10", "program": "The DFT code, phono3py 4.13 and FourPhonon 1.3, with our own scripts for the force constants", "known_error": "In our tests near 300 K, some in PBEsol, crystals that were too anharmonic for this method or had imaginary modes came out at 0.3 to 4 times the measured value."}, "notes": ["An element's sites are numbered in the order in which the structure lists them.", "Wavevectors q are in the reciprocal axes of the conventional cell.", "The remaining notes are on the crystal's structure and ground state.", "The gap in r²SCAN+rVV10 is typically 20 to 30% too narrow, by our tests."], "caution": "Some of these results are doubtful; see the notes after them.", "values": {"conductivity_W_per_m_K": null}, "structure": {"cell": {"a": 3.966, "b": 12.834, "c": 7.928, "beta": 103.53}, "sites": [["K", "4e", 0.1295, 0.0074, 0.2686], ["C", "4e", 0.357, 0.7024, 0.0649], ["O", "4e", 0.2885, 0.6067, 0.0612], ["N", "4e", 0.1822, 0.7234, 0.4557], ["N", "4e", 0.327, 0.6297, 0.4988], ["N", "4e", 0.3855, 0.2455, 0.8237], ["N", "4e", 0.4151, 0.1444, 0.8687], ["H", "4e", 0.0358, 0.2323, 0.1475]], "relaxed_in": "r²SCAN+rVV10", "starting_structure": "a measured one from the Crystallography Open Database"}, "ground_state": {"method": "r²SCAN+rVV10", "program": "dft", "energy_above_hull_meV_per_atom": 212, "magnetic_order": "none"}, "notes_on_the_results": {"notes": ["The conductivity isn't settled, since the calculation gives its phonons a mean width of 10.0% of their frequencies, which is too wide for the method, whose limit is 8%. That width may be the method's error, since the crystal has stiff bonds, with phonons up to 2929 cm⁻¹, and where such bonds swing, as in a molecular ion, this method can overstate four-phonon scattering. Without four-phonon scattering, whose calculated rates are unsure once they are so high, the mean width would be 3.1%. The fitted force constants give no imaginary phonon.", "The solution itself came to 0.95 W/(m K), as a mean over directions. That and the figures below may be far off, and count as no values. In our tests, crystals that were too anharmonic mostly came out at 0.4 to 0.9 times their measured conductivities, but CuI at 4 times. The force constants were fitted to the forces in 70 randomly displaced supercells, with Born charges found by perturbation theory with r²SCAN.", "By direction, the solution came to 0.98 W/(m K) along a, 0.68 along b and 0.98 along c, and its principal values are 0.60, 0.68 and 1.58. The lowest lies 38° from a.", "The heat capacity is 1.72 MJ/(m³ K). In displacements as large as classical thermal motion's, the cubic forces are 11% of the harmonic ones. The strongest bonds set that figure, which says little of a loosely held atom. Over all the modes, most of which carry little heat, the phonons' widths are on average 10.0% of their frequencies, and would be 3.1% without four-phonon scattering. Four-phonon collisions make 48% of the scattering of those that carry the heat.", "Half of the heat is carried by phonons below 58 cm⁻¹, and nine tenths below 177, in a spectrum that reaches 2929 and whose widest gap runs from 1721 to 2807. Half is carried by free paths of over 2.1 nm, in modes that hold 2.9% of the heat capacity. Half is carried by phonons that are faster than 2.1 km/s, and half by those that live longer than 1.1 ps. These medians follow whichever modes still carry the heat, so more scattering can raise them. Those figures are of the mean over directions. In the worst one, half of the heat is carried by modes that hold 1.5% of the heat capacity, and the carriers' velocities have a median component that way of 1.4 km/s, and their lifetimes a median of 1.1 ps. In the best, those are 1.4%, 1.9 km/s and 1.2 ps.", "By frequency, in steps of 50 cm⁻¹ from zero, the shares of the heat are 43, 33, 11, 6, 1, 0, 0 and 1%, with 4% above 400. By branch, counted from the lowest at each wavevector, the first 6 carry 14, 18, 8, 11, 9 and 3%, and the other 90 together 36%.", "These are the 8 modes with the largest shares of the heat on this mesh of 165 wavevectors, each with its number of equivalent wavevectors, its frequency, speed and lifetime, and their joint share: branch 4 at q = (0, 0, 1/5), ×2, 45 cm⁻¹, 5.8 km/s, 3.3 ps, 5.3%; branch 2 at q = (1/11, 0, −1/5), ×2, 17 cm⁻¹, 2.1 km/s, 16 ps, 3.1%; branch 2 at q = (0, 0, 1/5), ×2, 21 cm⁻¹, 2.9 km/s, 6.3 ps, 2.5%; branch 2 at q = (1/11, 0, 0), ×2, 21 cm⁻¹, 2.8 km/s, 6.1 ps, 2.1%; branch 1 at q = (0, 0, 1/5), ×2, 16 cm⁻¹, 2.6 km/s, 5.7 ps, 1.9%; branch 3 at q = (0, 1/3, 0), ×2, 28 cm⁻¹, 3.2 km/s, 2.7 ps, 1.5%; branch 1 at q = (0, 1/3, 1/5), ×4, 21 cm⁻¹, 2.2 km/s, 3.6 ps, 1.5%; branch 3 at q = (1/11, 0, −1/5), ×2, 31 cm⁻¹, 3.0 km/s, 3.3 ps, 1.4%. The modes nearest Γ also stand for the longer waves that the mesh misses, so their shares, and those of the lowest frequencies, depend on the mesh. The four-phonon rates are sampled at random, so the lifetime and share of a mode that is scattered mostly that way can be far off.", "It would be 77% higher without four-phonon scattering, the same with one isotope of each element, and the same by relaxation times, which treat every collision as resisting the flow. Tunnelling between modes gives 48% of it, or 0.45 W/(m K), which is left out of the shares of the heat above. Our own correction for the longest sound waves, which phono3py's mesh samples poorly, gives 6% of the conductivity. In grains of 100 nm, whose walls scatter every phonon, it is 0.93 W/(m K), or 98% as much. That includes 0.45 W/(m K) of tunnelling, which was calculated again with the walls' scattering added to the modes' widths. Of the heat in those grains, tunnelling aside, half is carried below 60 cm⁻¹ and nine tenths below 181, and the lowest three branches carry 39%. With tunnelling, the conductivity within such a grain is 0.95 W/(m K) along a, 0.67 along b and 0.93 along c. Tunnelling isn't calculated again for the mean values without four-phonon scattering and with one isotope of each element, but is held at 0.45 W/(m K).", "By the fitted force constants, the lowest optical mode at Γ is 38 cm⁻¹, with 56% of its kinetic energy on K, 23% on O and 19% on N (11% on N2); and the lowest mode of the waves that double the cell, at q = (0, 1/2, 0), is 18 cm⁻¹, with 43% of its kinetic energy on N (13% on N2 and 12% on N4), 35% on K and 14% on O. Under 40 cm⁻¹ the fit can be off by tens of cm⁻¹, and can hide a weak instability. A mode can be low because its atoms are heavy, so these shares needn't show which atom is held most loosely.", "At 300 K its phonons are strongly damped. Heat then also shifts their frequencies, which is left out, and can change the value by a third or more. The widths and the four-phonon share may be too high, and the conductivity too low, since the crystal has stiff bonds, with phonons up to 2929 cm⁻¹, and where such bonds swing, as in a molecular ion, this method can overstate four-phonon scattering. Hydrogen's zero-point motion is large, and its effect on the force constants is left out. In our test, r²SCAN gave LiH 1.5 times its measured conductivity, and NaH 3 times a pressed pellet's.", "In its harmonic spectrum, by frozen waves, a mode at Γ or on the zone's boundary is too soft, beside the calculation's noise, to be sure of its frequency or that it's real.", "The remaining notes are on the crystal's structure and ground state.", "Its volume ends 7% smaller than in the measured structure from which it began."]}, "run_times": {"this_property": ["Drawing of randomly displaced supercells: 4 s on 4 vCPUs (AMD EPYC).", "r²SCAN+rVV10 single point, 74 runs: from 7 s (96 atoms, 2 k-points) to 23 s (160 atoms, 6 k-points) on 16 vCPUs (AMD EPYC), summing to 14 min.", "r²SCAN DFPT permittivity and Born charges with their ground state (32 atoms, 24 k-points, further k-points of its own for the field's response): 19 s on 16 vCPUs (AMD EPYC).", "phono3py and FourPhonon, phonon Boltzmann transport with three-phonon scattering and randomly sampled four-phonon processes, after a fit of force constants to given forces (32 atoms, 165 three-phonon q-points): 11 min on 16 vCPUs (AMD EPYC).", "Together these used 6.9 vCPU-hours."]}}